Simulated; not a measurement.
{"film": "amorphous In–Ga oxide (In:Ga = 1:1)", "defect": "an oxygen vacancy", "method": "Plane-wave PAW DFT in VASP 6.6.1, with the potentials In_d, Ga_d_GW, Zn, O and H, at 450 eV, in a periodic amorphous cell of about 72 metal atoms, made self-consistent at the one k-point (¼, ¼, ¼). Each run begins with a rough one in PBEsol, which in a charged cell gives a BRMIX warning, as it starts from neutral atoms. Every run is a single point at a structure that r²SCAN relaxed in our DFT code, in a cell that a learned potential had quenched. A defect's structure is a minimum from a search about one site. It needn't be the lowest there, nor its charge the stable one. The cell has one defect for about 100 O, and a uniform background cancels any charge. Its O are matched to the perfect film's by the least movement, which also names any vacant site, and a distance from the defect is from the nearest of that site and its H. r²SCAN and LAK are meta-GGAs, and HSE06 is a screened hybrid. A shift is a core electron's binding energy, as XPS sees it, less its element's mean in the perfect cell. An initial-state shift has no hole, and is that of the depth of r²SCAN's 1s level, for the metals too. A shift with the hole comes from the cost in total energy of taking an electron from one atom's O 1s, In 3d, Ga 2p or Zn 2p shell and out of the cell, while the valence electrons relax, without spin, and the atoms and the other core electrons are held. That cost less the 1s level's depth is set against its mean over eight O, or two atoms of that metal, drawn at random from the perfect cell, and the difference is added to the initial-state shift. A defect's cell is aligned with the perfect one on the levels of the half of the atoms that lie furthest from the defect. The atoms described are any hydroxyl's O, the nearest metal to any H on metal and, where electrons are trapped, the nearby metal or pair of metals whose spheres gain most s electrons in r²SCAN. Beside an H, those must also match the metals that hold the electrons in our DFT code. If that leaves no O or no metal, the most changed one is added, which is that within 4 Å whose 1s level the defect moves most, up or down. In, Ga and Zn count as bonded to O within 2.65, 2.35 and 2.5 Å, and to H within 2.45, 2.2 and 2.25, and H to O within 1.3.", "film's_making": "The film is modelled by 8 cubic, periodic and stoichiometric cells of 180 atoms, with no surface and no hydrogen of their own. A learned potential cooled each from a melt, at 10 K/ps from 1,900 to 700 K, at no pressure. r²SCAN relaxed the cells to zero pressure, though a cube keeps a shear stress of about 1 GPa, and aged them: it put a vacancy (neutral, and +2) or a proton at each O, or a hydride beside each metal atom, relaxed, undid that and relaxed again, and kept any form that was over 0.04 eV lower with no O–O or metal–metal bond. A wider search can still find lower ones. A sputtered or ALD film isn't made so, and its structure may differ.", "known_errors": "An initial-state shift can have the wrong sign beside a defect: in our first 450 or so defects, r²SCAN's hole added 0.4 to 1.0 eV at a hydroxyl, and took 0.3 to 1.0 eV from a metal with trapped electrons, 0.2 ± 0.1 from a hydride's metal and 0.1 ± 0.2 from an O beside a vacancy. Beside a charged defect that was alone, with no free carriers, the shifts would be roughly 0.2 eV higher for each positive charge and lower for each negative one, which can be 100% of them, and that isn't added. The few drawn atoms leave the zero of the shifts with a hole unsure by about 0.04 eV, or 8% of a shift of 0.5 eV. In five defects' cells, a cutoff of 600 eV or four k-points moved r²SCAN's shifts by at most 0.01 eV, or 2% of their mean size. Between gases, such shifts were within about 5% of those of PySCF with all electrons, though each metal had only two or three gases. No larger cell was tried, and no second code has repeated a film.", "lab_check": "Against hydroxyls' measured O 1s shifts in eight crystalline hydroxides and oxyhydroxides, r²SCAN's were 14% (0.16 eV) off on average, mostly too small, which passes our bar of 25%. LAK's and HSE06's were 12% off. In amorphous InGaZnO₄, ZnGa₂O₄ and ZnAl₂O₄, seven separations of O 1s from a metal's line, less the same in that metal's own oxide, were 92% (0.23 eV) off in r²SCAN, which misses that bar, though the sources themselves scatter by 0.1 to 0.3 eV. The shifts of metal–metal bonds in GaSe and InSe had the right sign and were 33% too small, but are too few for a test. No shift at a vacancy or a hydride was checked.", "series": "XPS shifts: oxygen vacancies in amorphous In–Ga oxide (In:Ga = 1:1)", "cell": {"name": "cell 5, site 125", "atoms_with_no_defect": "In36 Ga36 O108", "side_Å": 13.21, "film's_density_g/cm³": 6.02}, "charge": "+2", "metals_about_the_vacant_site_in_the_perfect_film": "InGa2", "atoms_within_4_Å_of_the_defect_or_described_below,_by_their_numbers_in_this_cell,_xyz_in_Å": "the vacant site: 0.00 0.00 0.00; In 5: 0.66 -0.88 -2.18; O 177: -2.30 1.18 -0.60; O 153: 1.92 -1.81 -0.89; O 98: 1.20 1.11 -2.28; O 176: -0.81 1.86 1.98; Ga 48: -1.34 2.54 0.38; O 145: -1.70 -0.67 2.60; O 165: 0.02 3.19 -0.55; O 168: -1.21 -0.60 -2.95; O 77: 0.47 -2.59 1.91; In 29: 2.04 2.48 -0.95; O 105: 3.10 1.25 0.35; O 75: -2.11 -2.59 0.39; O 132: 1.26 -0.31 3.15; Ga 60: -2.24 0.85 -2.48; Ga 62: -3.04 -1.19 1.35; Ga 46: -0.15 -1.52 3.33; In 7: 1.05 1.69 3.10; Ga 53: -0.61 -3.58 0.83; In 3: 3.63 -0.51 -0.67", "about_this_form": ["The film doesn't go back once this defect is undone, so its changes include a lasting rearrangement."], "atoms": [{"line": "O 1s of atom 153", "is": "the most changed O within 4 Å", "neighbours_(and_how_many_O_each_metal_has)": "Ga at 1.98 Å (5 O), In at 2.03 Å (4 O), In at 2.16 Å (5 O)", "from_the_defect_Å": 2.78, "in_the_perfect_film": "Ga at 1.91 Å (5 O), In at 2.08 Å (5 O), In at 2.13 Å (5 O)", "moved_from_there_Å": 0.16, "initial-state_shift_in_r²SCAN_eV": 0.2, "of_which_the_change_from_the_perfect_film_eV": 0.38, "shift_with_the_hole_eV": {"r²SCAN": 0.03, "LAK": 0.03, "HSE06": 0.05}}, {"line": "In 3d of atom 5", "is": "the most changed metal within 4 Å", "neighbours": "O at 2.03, 2.04, 2.06 and 2.11 Å; nearest metal In at 3.24 Å", "from_the_defect_Å": 2.44, "in_the_perfect_film": "O at 2.08, 2.08, 2.08, 2.16 and 2.18 Å; nearest metal In at 3.30 Å", "moved_from_there_Å": 0.26, "initial-state_shift_in_r²SCAN_eV": 0.33, "of_which_the_change_from_the_perfect_film_eV": 0.55, "shift_with_the_hole_eV": {"r²SCAN": 0.28, "LAK": 0.25, "HSE06": 0.35}}], "other_atoms_within_4_Å": {"columns": "the atom (and its neighbours), its distance from the defect in Å, its initial-state shift in r²SCAN, and the change in that from the perfect film, in eV", "rows": ["O 177 (Ga3) 2.66 0.92 -0.06", "O 98 (In3) 2.80 -0.15 0.24", "O 176 (InGa2) 2.83 0.35 -0.05", "Ga 48 (4 O) 2.90 0.52 0.39", "O 145 (Ga4) 3.18 0.31 -0.25", "O 165 (In2Ga) 3.24 0.23 0.14", "O 168 (In2Ga) 3.24 0.10 0.23", "O 77 (InGa2) 3.26 -0.16 -0.18", "In 29 (5 O) 3.35 -0.06 0.15", "O 105 (In3) 3.36 0.02 0.09", "O 75 (Ga3) 3.37 0.35 -0.04", "O 132 (In2Ga) 3.41 -0.22 -0.23", "Ga 60 (4 O) 3.45 0.10 0.01", "Ga 62 (5 O, was 4 O) 3.53 0.37 -0.05", "Ga 46 (5 O, was 4 O) 3.66 0.11 0.22", "In 7 (4 O, was 5 O) 3.68 0.55 0.03", "Ga 53 (4 O) 3.73 -0.21 -0.10", "In 3 (5 O) 3.73 0.10 0.06"]}, "initial-state_shifts_in_r²SCAN_of_the_cell's_107_O": {"mean_change_from_the_perfect_film_of_the_11_within_4_Å_eV": 0.02, "greatest_eV": {"here": 0.96, "at_the_same_sites_in_the_perfect_film": 0.98}, "number_over_+0.8_eV": {"here": 4, "at_the_same_sites_in_the_perfect_film": 2}}, "rough_addition_to_the_shifts_beside_the_defect_if_it_were_alone,_with_no_background_or_free_carriers,_as_a_point_charge_in_the_film's_calculated_static_permittivity_eV": 0.39, "mean_seconds_for_one_hole_on_16_vCPUs,_with_the_last_two_starting_from_r²SCAN's_orbitals": {"the start in PBEsol": 267, "r²SCAN": 452, "LAK": 572, "HSE06": 2708}, "run_times": ["r²SCAN ground state, with core levels and field gradients, in VASP, 2 runs (179 to 180 atoms): 792 to 935 s each on 16 vCPUs (AMD EPYC, Intel Xeon).", "single points with a core hole in r²SCAN, then LAK, then HSE06, in VASP, 2 runs (179 atoms): 3,632 to 4,369 s each on 16 vCPUs (Intel Xeon).", "LAK ground state, with core levels and field gradients, in VASP (179 atoms): 779 s on 16 vCPUs (AMD EPYC).", "HSE06 ground state, with core levels and field gradients, in VASP (179 atoms): 2,720 s on 16 vCPUs (AMD EPYC)."]}